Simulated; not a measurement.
{"formula": "Y2SiO5", "space_group": "C2/c", "property": "the electronic and static permittivities, Born charges and optical vibrations at Γ", "method": {"name": "the dielectric response, starting from the crystal as relaxed in revPBE", "program": "our DFT code", "run_in": "revPBE", "as_run": ["Our DFT code calculated the response to a field and the vibrations at Γ by perturbation theory in revPBE, for the relaxed crystal."], "by_quantity": ["birefringence: revPBE, of the electrons alone, at long wavelengths; in size", "refractive index: revPBE, of the electrons alone, at long wavelengths"], "in_general": "Perturbation theory gives the electronic permittivity and, except in most magnets, the Born charges. Where it can't take the ground state's functional, another stands in. Harmonic vibrations give the ions' part. Against measurements, r²SCAN's electronic permittivity was typically 5% off (HSE06's 2%), at worst 31% high or 66% low, and the top frequency 3%. Across 120 crystals, r²SCAN's static permittivity was typically 4% off below 20, and 21% above. Our DFT code gives the electrons' response and force constants. A repeat uses VASP. Our own scripts take slopes where runs give only forces or Berry phases, impose symmetry and sum rules, find the modes, and apply Gonze and Lee's formulas."}, "notes": ["Our DFT code calculated the response to a field and the vibrations at Γ by perturbation theory in revPBE, for the relaxed crystal."], "structure": {"cell": {"a": 14.57, "b": 6.868, "c": 10.622, "beta": 122}, "sites": [["Y", "8f", 0.038, 0.2437, 0.4711], ["Y", "8f", 0.1433, 0.1145, 0.8393], ["Si", "8f", 0.1817, 0.4098, 0.3053], ["O", "8f", 0.0156, 0.0923, 0.8943], ["O", "8f", 0.0904, 0.4853, 0.1365], ["O", "8f", 0.1228, 0.2179, 0.3296], ["O", "8f", 0.203, 0.1482, 0.678], ["O", "8f", 0.2017, 0.4234, 0.9287]], "relaxed_in": "revPBE", "starting_structure": "a measured one from the Crystallography Open Database"}, "values": {"electronic_permittivity": 3.45, "static_permittivity": 12.6, "refractive_index": 1.857, "birefringence": 0.026, "lowest_optical_vibration_at_Γ_in_cm⁻¹": 75, "highest_vibration_at_Γ_without_the_longitudinal_shift_in_cm⁻¹": 932, "highest_vibration_at_Γ_with_the_longitudinal_shift_in_cm⁻¹": 980}, "notes_on_the_results": {"notes": ["Electronic permittivity ε∞, with the ions held: 3.42 along b, and from 3.41 to 3.51 in the plane of a and c, with a mean of 3.45. Well below the gap and above the vibrations, the mean gives a refractive index of 1.857, and the birefringence is 0.026.", "Born charges in e, as means over directions, with their range over an element's sites: Y +3.72 to +3.76, Si +3.25, O −2.37 to −2.05.", "Static permittivity, with the ions free and the cell held: 12.5 along b, and from 10.6 to 14.8 in the plane of a and c, with a mean of 12.6. Of the 9.19 that the ions add to the mean, 1.50 comes from the vibration at 179 cm⁻¹ (kinetic energy 68% O and 25% Y). The lowest vibration that adds 0.1 or more is at 102 cm⁻¹ (82% Y and 16% O), and adds 0.36. The polar vibrations' mean frequency, weighted by what each adds and taken over inverse squares, is 201 cm⁻¹. That leaves out those under 102 cm⁻¹, which together add only 0.06.", "Optical vibrations at Γ, without the longitudinal shift, run from 75 to 932 cm⁻¹, and number 93. The lowest one's kinetic energy is 64% Y and 32% O, and the highest one's 59% O and 41% Si. With the field that a long polar wave brings, the highest frequency in any direction is 980 cm⁻¹."]}, "run_times": {"this_calculation": ["Our DFT code, revPBE DFPT Γ-point phonons, permittivity and Born charges with their ground state (32 atoms, 24 k-points, 96-point k-mesh for the field's response in a reduced basis): 5.9 min on 16 vCPUs (AMD EPYC)."]}}